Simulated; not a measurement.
{"formula": "LuYO2(O2)", "space_group": "Cm", "property": "point defect", "of": {"defect": "Cl on O's site", "site": ["O", "2a", 0.5872, 0, 0.7842]}, "method": {"name": "HSE06 supercell at one k-point, with the atoms held where r²SCAN left them after a search in PBEsol, and corrected for its size", "program": "VASP 6.6.1, with our DFT code for the band gap and the permittivities, and pydefect 0.10.1 for the correction"}, "notes": ["Only the nearest neighbours are listed, so longer bonds may be left out.", "The remaining notes are on the crystal's structure and ground state.", "The gap in r²SCAN is typically 20 to 30% too narrow, by our tests."], "caution": "Some of these results are doubtful; see the notes after them.", "structure": {"cell": {"a": 6.77, "b": 3.65, "c": 6.103, "beta": 96.04}, "sites": [["Lu", "2a", 0, 0, 0], ["Y", "2a", 0.3635, 0, 0.457], ["O", "2a", 0.0346, 0, 0.3693], ["O", "2a", 0.327, 0, 0.0773], ["O", "2a", 0.5872, 0, 0.7842], ["O", "2a", 0.7745, 0, 0.6817]], "relaxed_in": "r²SCAN", "starting_structure": "a calculated one from the Alexandria database"}, "values": {"host_band_gap_eV": 5.85, "stable_charges": [1, 0, -1], "transition_levels": [{"charges": "+1/0", "above_valence_band_eV": 2.35, "below_conduction_band_eV": 3.51}, {"charges": "0/-1", "above_valence_band_eV": 2.66, "below_conduction_band_eV": 3.19}]}, "ground_state": {"method": "r²SCAN", "program": "our DFT code", "energy_above_hull_meV_per_atom": 17, "magnetic_order": "none"}, "notes_on_the_results": {"notes": ["Charges from +1 to −1 were calculated, in a supercell of 66 atoms whose images lie 9.5 Å apart. There, at one mean-value k-point, away from Γ, VASP relaxed 13 defect structures with PBEsol, and then, with r²SCAN, the best at each charge that the defect held. A relaxation stops, often at its first step in the second functional, once it is predicted to gain under 4 meV more in the first or 8 meV in the second, and that gain is counted. One that runs out of steps may have up to 50 meV left. The size correction (after Kumagai and Oba) uses a static permittivity of 10.4 to 11.6 by axis. Of three sites it is on the one that is lowest at a charge of +1, by 0.10 and 0.45 eV in PBEsol. Its other charges were started only there, and on another site its levels may differ. Of the four sites that O has, only three were calculated.", "VASP then ran HSE06 on three of the defect's structures and on the perfect cell, with the atoms held. Those are the states that were stable in r²SCAN or might become so, and the hybrid hasn't tested any other charge. The valence-band top is the perfect cell's highest level, moved by r²SCAN's step from its k-point to the true top, and the gap of 5.9 eV is HSE06's by our DFT code.", "As the Fermi level rises through the gap, the defect's charge goes from +1 to 0, then −1. (+1/0) lies 2.35 eV above the valence-band top and 3.51 eV below the conduction-band bottom. (0/−1) lies 2.66 eV above the valence-band top and 3.19 eV below the conduction-band bottom.", "Counting from the valence-band top, the study from r²SCAN's energies, in the same gap, has (+1/0) at 2.24 eV; (0/−1) at 2.65 eV.", "At a charge of +1, it has 1 O at 1.64 Å, where O had 1 O at 1.47 Å. At a charge of 0, with one unpaired electron and 58% of the atoms' spin on one O, it has 1 O at 2.11 Å and 2 Lu at 2.53 Å, where O had 1 O at 1.47 Å and 2 Lu at 2.36 Å, and one O atom has moved 0.7 Å away from the defect's site. At a charge of −1, it has 6 O at 2.45 to 2.98 Å, 3 Lu at 2.56 to 2.87 Å and 1 Y at 2.56 Å, where O had 6 O at 1.47 to 2.92 Å, 3 Lu at 2.36 to 2.96 Å and 1 Y at 2.38 Å, and one O atom has moved 1.2 Å away from the defect's site.", "At a charge of +1, HSE06 leaves a force of 0.8 eV/Å, net of any in the perfect cell, on an atom, so that state might gain up to some tenths of an eV by relaxing.", "HSE06 often makes so wide a gap too narrow, by a few tenths of an eV or, in the widest, by over 2 eV, so levels may lie further from one edge or both than is given, and one just inside the true gap may be missed."], "on_the_method": {"known_error": "Twenty donors' levels were 0.13 eV from measured ones on average, but the eight deeper than 0.1 eV were 0.3 off and the worst 1.2."}}, "run_times": {"this_property": ["Our DFT code, r²SCAN single point (6 atoms, 128 k-points): 10 s on 4 vCPUs (Intel Xeon Platinum 8488C).", "Our DFT code, HSE06 single point with band energies (6 atoms, 75 k-points, bands at 8 k-points): 32 s on 16 vCPUs (AMD EPYC).", "Our DFT code, r²SCAN single point with band energies (6 atoms, 256 k-points, bands at 4 k-points): 7 s on 4 vCPUs (Intel Xeon 6975P-C).", "Our DFT code, r²SCAN DFPT Γ-point phonons, permittivity and Born charges with their ground state (6 atoms, 128 k-points, further k-points of its own for the field's response): 22 s on 4 vCPUs (Intel Xeon 6975P-C).", "pydefect, finite-size charge corrections, 14 runs: 2 to 3 s each on 4 vCPUs (AMD EPYC), summing to 31 s.", "Its runs, timed or not, include those on the perfect crystal, and the semilocal search for the defect's structures."]}}